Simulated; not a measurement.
{"formula": "KLaTe2", "space_group": "R-3m", "property": "point defect", "of": {"defect": "interstitial H"}, "method": {"name": "DD-RSH-CAM supercell at one k-point, with the atoms held where r²SCAN+rVV10 left them after a search in PBEsol, and corrected for its size", "program": "VASP 6.6.1, with our DFT code for the band gap and the permittivities, and pydefect 0.10.1 for the correction", "known_error": "Hydrogen's levels were 0.13 eV from measured ones on average in eight semiconductors."}, "notes": ["Charges from +1 to −1 were calculated, in a supercell of 48 atoms whose images lie 12.7 Å apart. There, at one mean-value k-point, away from Γ, VASP relaxed ten defect structures with PBEsol, and then, with r²SCAN+rVV10, the best at each charge that the defect held. A relaxation stops, often at its first step in the second functional, once it is predicted to gain under 4 meV more in the first or 8 meV in the second, and that gain is counted. One that runs out of steps may have up to 50 meV left. The size correction (after Kumagai and Oba) uses a static permittivity of 7.5 to 13.7 by axis.", "VASP then ran DD-RSH-CAM on four of the defect's structures and on the perfect cell, with the atoms held. Those are the states that were stable in r²SCAN or might become so, and the hybrid hasn't tested any other charge. The valence-band top is the perfect cell's highest level, moved by r²SCAN's step from its k-point to the true top, and the gap of 2.6 eV is DD-RSH-CAM's by our DFT code. These values leave out spin–orbit coupling, which narrows the ground state's gap by 0.25 eV. DD-RSH-CAM's share of exact exchange falls from 100% at short range to 18% at long range, which is the inverse of the crystal's electronic permittivity, and is half way between at 0.4 Å.", "Only its likeliest places were calculated, so a lower one may have been missed. Only the nearest neighbours are listed, so longer bonds may be left out.", "The remaining notes are on the crystal's structure and ground state.", "The gap in r²SCAN+rVV10 is typically 20 to 30% too narrow, by our tests.", "With spin–orbit coupling a gap in r²SCAN+rVV10 is usually too narrow, so it needn't be nearer the real one than the gap without."], "caution": "Some of these results are doubtful; see the notes after them.", "values": {"host_band_gap_eV": 2.55, "stable_charges": [1, -1], "transition_levels": [{"charges": "+1/-1", "above_valence_band_eV": 1.33, "below_conduction_band_eV": 1.22}]}, "structure": {"cell": {"a": 4.686, "c": 24.219}, "sites": [["K", "3a", 0, 0, 0], ["La", "3b", 0, 0, 0.5], ["Te", "6c", 0, 0, 0.2402]], "relaxed_in": "r²SCAN+rVV10", "starting_structure": "a measured one from the Crystallography Open Database"}, "ground_state": {"method": "r²SCAN+rVV10", "program": "our DFT code", "energy_above_hull_meV_per_atom": 0, "magnetic_order": "none"}, "notes_on_the_results": {"notes": ["As the Fermi level rises through the gap, the defect's charge goes from +1 to −1. (+1/−1) lies 1.33 eV above the valence-band top and 1.22 eV below the conduction-band bottom. It takes more than one electron at once (negative U), and there the charge 0 lies 0.41 eV higher.", "Counting from the valence-band top, the study from r²SCAN+rVV10's energies, in HSE06's gap of 2.2 eV, has (+1/−1) at 0.99 eV. That puts (+1/−1) 1.22 eV below HSE06's conduction-band bottom.", "At a charge of +1, it has 1 Te at 1.72 Å. At a charge of −1, it has 3 La at 2.47 Å and 1 Te at 2.84 Å.", "Much of the conduction-band bottom lies on La, whose 4f levels r²SCAN+rVV10 misplaces, so the defect's levels are less sure than usual."]}, "run_times": {"this_property": ["Our DFT code, r²SCAN DFPT permittivity and Born charges with their ground state (4 atoms, 108 k-points, further k-points of its own for the field's response): 37 s on 4 vCPUs (AMD EPYC).", "Our DFT code, RPA@r²SCAN dielectric matrix at one q-point with its ground state (4 atoms, 4 k-points, 640 empty bands, 150 eV screening cutoff): 5 s on 16 vCPUs (AMD EPYC).", "Our DFT code, DD-RSH-CAM single point (4 atoms, 64 k-points): 19 s on 16 vCPUs (AMD EPYC).", "Our DFT code, DD-RSH-CAM's screened stand-in single point with band energies (4 atoms, 64 k-points, bands at 1 k-point): 28 s on 16 vCPUs (AMD EPYC).", "Our DFT code, r²SCAN single point, 2 runs (4 atoms): 5 s (64 k-points) and 7 s (256 k-points) on 4 vCPUs (AMD EPYC).", "Our DFT code, r²SCAN single point with band energies, 2 runs (4 atoms, 64 k-points): 5 s (bands at 13 k-points) and 7 s (bands at 48 k-points) on 4 vCPUs (AMD EPYC).", "Our DFT code, HSE06 single point with band energies (4 atoms, 64 k-points, bands at 1 k-point): 24 s on 16 vCPUs (AMD EPYC).", "Our DFT code, r²SCAN single point with band energies (4 atoms, 108 k-points, bands at 4 k-points): 6 s on 4 vCPUs (AMD EPYC).", "Our DFT code, r²SCAN DFPT Γ-point phonons, permittivity and Born charges with their ground state (4 atoms, 108 k-points, further k-points of its own for the field's response): 29 s on 4 vCPUs (AMD EPYC).", "pydefect, finite-size charge corrections, 17 runs: 2 to 3 s each on 4 vCPUs, summing to 40 s.", "Its runs, timed or not, include those on the perfect crystal, and the semilocal search for the defect's structures."]}}